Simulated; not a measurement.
{"formula": "ZrNBr", "space_group": "R-3m", "property": "self-trapping of a carrier as a small polaron", "of": {"carrier": "hole"}, "method": {"name": "r²SCAN+rVV10 supercell at one k-point, searched from several distortions in PBEsol, with the carrier's self-interaction avoided by taking its energy from an orbital of the distorted, neutral cell and its forces from a run with a twentieth of it", "program": "VASP 6.6.1, with our DFT code for the permittivities", "known_error": "In 34 cases in oxides and halides, of which only three were free holes, it agreed with measurement on whether a carrier traps itself."}, "notes": ["A starting distortion around a single atom was calculated for N and Br, and for no other element.", "The remaining notes are on the crystal's structure and ground state.", "The gap in r²SCAN+rVV10 is typically 20 to 30% too narrow, by our tests."], "structure": {"cell": {"a": 3.641, "c": 29.342}, "sites": [["Zr", "6c", 0, 0, 0.1224], ["N", "6c", 0, 0, 0.1961], ["Br", "6c", 0, 0, 0.3884]], "relaxed_in": "r²SCAN+rVV10", "starting_structure": "a calculated one from the Materials Project"}, "values": {"trapping_energy_eV": 0.0}, "ground_state": {"method": "r²SCAN+rVV10", "program": "our DFT code", "energy_above_hull_meV_per_atom": 0, "magnetic_order": "none"}, "notes_on_the_results": {"notes": ["The supercell has 48 atoms, and its images lie 9.6 Å apart. In that cell, at one mean-value k-point, away from Γ, VASP relaxed four starting distortions with PBEsol, in which none bound the hole, and then the likeliest of them with r²SCAN+rVV10. In r²SCAN+rVV10, at that k-point, the undistorted cell's highest filled orbital is 56% on N, 32% on Br and 11% on Zr, counting only what lies within spheres about the atoms.", "No self-trapped hole was found. From the likeliest starting structure it spread too far to count as localised in both functionals, even when the forces that it exerts on the atoms were artificially increased. So the trapping energy is given as 0. A large polaron, wider than the cell, isn't ruled out."]}, "run_times": {"this_property": ["Our DFT code, r²SCAN single point, 2 runs (6 atoms): 6 s (100 k-points) and 9 s (432 k-points) on 4 vCPUs (AMD EPYC).", "Our DFT code, r²SCAN single point with band energies, 2 runs (6 atoms, 100 k-points): 7 s (bands at 33 k-points) and 8 s (bands at 81 k-points) on 4 vCPUs (AMD EPYC).", "Our DFT code, r²SCAN DFPT Γ-point phonons, permittivity and Born charges with their ground state (6 atoms, 169 k-points, further k-points of its own for the field's response): 14 s on 16 vCPUs (AMD EPYC).", "pydefect, finite-size charge corrections, 3 runs: 2 to 3 s each on 4 vCPUs (AMD EPYC), summing to 8 s."]}}